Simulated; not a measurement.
{"conductor": "Rh (fcc)", "grain_boundary": "asymmetric 35.4° boundary (1 -4 1)/(-11 -4 5) (Σ27)", "guest": "O", "series": ["One O atom in each repeat of the asymmetric 35.4° boundary (1 -4 1)/(-11 -4 5) (Σ27) of Rh (fcc)"], "method_of_the_energies": "Plane-wave PAW DFT in our DFT code, at 0 K, without vibrations or spin–orbit coupling. The periodic cell has 224 atoms, and two boundaries about 17 Å apart, which an inversion makes alike. r²SCAN relaxed its atoms (to 0.015 eV/Å, on a coarser mesh, and without the program's test for saddles) and its third vector. The energies are single points on a mesh of 22 k-points in the whole zone, in a single layer along the normal, with a Gaussian smearing of 0.15 eV extrapolated to none, and with the search for lower electronic states on. Those in PBEsol and RPBE are on r²SCAN's structures, scaled evenly to each method's own bulk volume. The plane waves fade out smoothly around 540 eV in r²SCAN, 510 eV in PBEsol and 510 eV in RPBE. The segregation energy is the cost of moving the guest to the boundary from the perfect crystal, so a negative one favours the boundary. In the perfect crystal the guest has the lowest of 3 forms that r²SCAN relaxed, in holes that a learned potential proposed or in an atom's place. That cell is fixed, and has 144 sites and 72 k-points. Any of the host's atoms that are gained or lost count at the bulk's energy. The clean boundary has the same cutoffs and k-points.", "method_of_the_resistance": "Landauer transmission at zero bias between two semi-infinite perfect crystals, from plane-wave PAW DFT in our DFT code, in r²SCAN, PBEsol and LAK (the meta-GGA of Lebeda, Aschebrock and Kümmel), all on one structure. The junction's potential comes from a slab of 313 atoms, with about 15 Å or more of each crystal, k-points that span 38 Å or more, a Gaussian smearing of 0.1 eV and no search for lower electronic states. Each crystal's potential comes from a bulk run of its own. The plane waves fade out smoothly around 540 eV in r²SCAN, 510 eV in PBEsol and 570 eV in LAK. The conductance per area, G, is averaged over the electrons' energies at 300 K, with the atoms at rest, and is summed over 50 inequivalent k-points in r²SCAN, on a fixed mesh of 12×8. With G₁ and G₂ the perfect crystals' ballistic conductances, the specific resistance is 1/G − (1/G₁ + 1/G₂)/2, a formula that takes the arriving electrons' directions to be randomised. 1 fΩ m² is 10⁻¹⁵ Ω m². The junction is one boundary of the periodic cell, cut midway to the next on each side, and not relaxed again. The program's second, refined self-consistent run was left out.", "structure_found_by": "The clean boundary is the lowest that r²SCAN relaxed after a search on learned potentials. The learned potential PET-MAD relaxed one O atom in each of 166 of the boundary's holes, which gave 146 unlike sites that lie within 4 Å of its plane and beside a disturbed atom. This series takes that potential's three lowest, and others spread evenly over its ranks. This one was number 46 from the lowest, and r²SCAN relaxed it, with no annealing. The guests repeat with the cell.", "tests": "For three lone O and C atoms at such boundaries in Ru and Cu, finer meshes at the boundary changed the segregation energy by at most 0.025 eV (2.5%). A finer sum over k-points, with 15 Å of each crystal in place of 11, changed the added resistance by at most 3% of itself. Thicker grains weren't tested with a guest. Without one, grains about 1.7 times as thick changed the resistance by 7% in MoSi2, by 4% in Cu and by under 2% in seven other conductors. On 15 ordered grain boundaries in 11 conductors, 25 Å of each crystal in the slab changed the resistance by at most 0.5%. As a second code, SIESTA with TBtrans repeated 21 of our smaller general boundaries and faults in PBEsol, on the same structures and by the same formula. Of those, 9 had guests, and all were drawn at random. Our DFT code's whole resistance differed from SIESTA's by a median 0.9%, and by at most 19%.", "lab_check": "We found no usable measurement of what a known amount of an impurity adds to a boundary's resistance. On elemental metals' clean boundaries this method missed its lab check, as in earlier studies, since real polycrystals resisted up to several times as much. These energies haven't been compared with measurements.", "geometry": {"chosen": "At random, from the boundaries with unlike planes on the two sides that fit a small periodic cell, are turned by over 15° and lie over 10° from a symmetric one, leaving out those near Σ3 to Σ11. It stands for a general boundary, but isn't a draw from a real film's.", "lower grain": {"plane": "(1 -4 1)", "along_x": "[1 0 -1]"}, "upper grain": {"plane": "(-11 -4 5)", "along_x": "[1 -4 -1]"}, "disorientation_deg": 35.4, "that_smallest_equivalent_rotation's_axis_from_the_boundary's_normal_deg": 18, "sigma": 27, "largest_strain_of_either_grain_in_the_plane_percent": 0.0, "r²SCAN_lattice_constants_A": [3.801, 3.801, 3.801]}, "guests_per_nm2": 1.09, "segregation_energy_eV": {"r²SCAN": -1.2, "PBEsol": -1.35, "RPBE": -1.13}, "resistance": {"r²SCAN": {"specific_resistance_fOhm_m2": 0.471, "conductance_per_fOhm_m2": 1.116, "perfect_crystal's_ballistic_conductance_per_fOhm_m2": {"lower grain": 2.36, "upper grain": 2.35}, "percent_of_channels_reflected": {"lower grain": 52.8, "upper grain": 52.4}, "percent_that_must_reflect_for_want_of_a_channel_at_the_same_wavevector_of_this_cell": {"lower grain": 5.0, "upper grain": 4.0}, "change_in_the_resistance_on_every_other_k_point_percent": 0.6}, "PBEsol": {"specific_resistance_fOhm_m2": 0.48, "conductance_per_fOhm_m2": 1.101, "perfect_crystal's_ballistic_conductance_per_fOhm_m2": {"lower grain": 2.35, "upper grain": 2.33}, "percent_of_channels_reflected": {"lower grain": 53.1, "upper grain": 52.7}, "percent_that_must_reflect_for_want_of_a_channel_at_the_same_wavevector_of_this_cell": {"lower grain": 5.0, "upper grain": 4.0}, "change_in_the_resistance_on_every_other_k_point_percent": 0.4}, "LAK": {"specific_resistance_fOhm_m2": 0.458, "conductance_per_fOhm_m2": 1.138, "perfect_crystal's_ballistic_conductance_per_fOhm_m2": {"lower grain": 2.39, "upper grain": 2.37}, "percent_of_channels_reflected": {"lower grain": 52.4, "upper grain": 51.9}, "percent_that_must_reflect_for_want_of_a_channel_at_the_same_wavevector_of_this_cell": {"lower grain": 6.0, "upper grain": 5.0}, "change_in_the_resistance_on_every_other_k_point_percent": 0.4}}, "its_range_across_methods_as_percent_of_their_mean": 4.6, "resistivity_that_one_such_boundary_across_a_line_every_10_nm_would_add_uOhm_cm": {"r²SCAN": 4.71, "PBEsol": 4.8, "LAK": 4.58}, "the_clean_boundary": {"r²SCAN_energy_J_m2": 1.65, "specific_resistance_fOhm_m2": {"r²SCAN": 0.445, "PBEsol": 0.456, "LAK": 0.432}}, "added_resistance": {"fOhm_m2": {"r²SCAN": 0.026, "PBEsol": 0.025, "LAK": 0.026}, "as_percent_of_the_clean": {"r²SCAN": 5.8, "PBEsol": 5.4, "LAK": 6.0}, "agreement": "Every method has the resistance rise.", "fOhm_m2_on_every_other_k_point": {"r²SCAN": 0.026, "PBEsol": 0.024, "LAK": 0.026}}, "the_boundary": {"about": "In r²SCAN, against the perfect crystal with as many atoms. An atom is disturbed if its dozen or so nearest neighbours lie, as a root mean square, over 0.27 Å from their places on either side. Those counts, the distances and the holes are of the host's atoms alone. A guest's neighbours reach to 1.25 times its shortest bond to another element, allowing for the atoms' sizes.", "guests": [{"height_over_the_boundary's_plane_A": 1.0, "neighbours_A": [["Rh", 1.98], ["Rh", 1.99], ["Rh", 2.01], ["Rh", 2.04]], "Voronoi_volume_A3": 10.8, "Bader_charge_e": -0.88}], "the_guest_in_the_bulk": {"sort": "an added atom", "neighbours_A": [["Rh", 1.91], ["Rh", 1.91], ["Rh", 1.91], ["Rh", 1.91]], "Voronoi_volume_A3": 10.2, "Bader_charge_e": -0.87}, "farthest_that_a_host_atom_moved_A": 0.31, "with_the_guests": {"repeat's_area_A2": 91.9, "excess_volume_A3_per_A2": 0.42, "disturbed_atoms_per_nm2": 40.3, "thickness_of_their_layer_A": 6.5, "change_in_pairs_within_3.24_A_per_nm2": {"Rh–Rh": -27.2}, "shortest_distances_A": {"Rh–Rh": {"here": 2.47, "in_the_bulk": 2.69}}, "roomiest_hole's_distance_to_its_atoms_A": {"here": 2.15, "in_the_bulk": 1.9}}, "clean": {"repeat's_area_A2": 91.9, "excess_volume_A3_per_A2": 0.34, "disturbed_atoms_per_nm2": 39.2, "thickness_of_their_layer_A": 6.5, "change_in_pairs_within_3.24_A_per_nm2": {"Rh–Rh": -22.8}, "shortest_distances_A": {"Rh–Rh": {"here": 2.44, "in_the_bulk": 2.69}}, "roomiest_hole's_distance_to_its_atoms_A": {"here": 2.11, "in_the_bulk": 1.9}}}, "structure": {"repeat_in_the_plane_A": [[8.0623, 0.0, 0.0], [2.6874, 11.4019, 0.0]], "lower_crystal": {"fills_the_heights_below_A": -0.224, "vectors_A": [[-2.6874, 0.0, 0.0], [0.0, -11.4019, 0.0], [1.3437, -4.4341, 0.4479]], "atoms_A": [["Rh", 1.344, 5.701, 0.0]]}, "atoms_between_A": [["Rh", 4.027, 5.694, -0.016], ["Rh", 1.344, 5.701, 0.0], ["Rh", 6.723, 5.708, 0.016], ["Rh", 5.374, 1.267, 0.456], ["Rh", 8.069, 1.27, 0.462], ["Rh", 2.686, 1.283, 0.496], ["Rh", 6.717, 8.227, 0.849], ["Rh", 4.023, 8.224, 0.861], ["Rh", 9.4, 8.227, 0.867], ["Rh", 8.08, 3.8, 1.369], ["Rh", 2.684, 3.813, 1.373], ["Rh", 5.376, 3.808, 1.381], ["Rh", 6.724, 10.76, 1.765], ["Rh", 9.398, 10.772, 1.776], ["Rh", 4.032, 10.771, 1.781], ["Rh", 5.366, 6.332, 2.231], ["Rh", 2.675, 6.332, 2.235], ["Rh", 8.065, 6.333, 2.243], ["Rh", 6.718, 1.915, 2.701], ["Rh", 4.033, 1.899, 2.728], ["Rh", 1.352, 1.922, 2.743], ["Rh", 5.382, 8.847, 3.073], ["Rh", 8.054, 8.849, 3.083], ["Rh", 2.671, 8.849, 3.097], ["Rh", 6.745, 4.417, 3.58], ["Rh", 4.001, 4.428, 3.606], ["Rh", 1.365, 4.449, 3.646], ["Rh", 8.033, -0.013, 3.998], ["Rh", 2.713, 0.003, 4.004], ["Rh", 5.381, 0.006, 4.009], ["Rh", 6.736, 6.954, 4.459], ["Rh", 3.979, 6.953, 4.465], ["Rh", 9.427, 6.965, 4.543], ["Rh", 5.384, 2.538, 4.98], ["Rh", 8.034, 2.556, 4.989], ["Rh", 2.707, 2.578, 5.057], ["Rh", 4.04, 9.477, 5.248], ["Rh", 9.36, 9.476, 5.302], ["Rh", 6.74, 9.481, 5.304], ["Rh", 5.384, 5.059, 5.695], ["Rh", 8.099, 5.1, 5.836], ["Rh", 2.679, 5.152, 6.027], ["Rh", 1.327, 0.643, 6.101], ["Rh", 6.697, 0.665, 6.287], ["Rh", 4.073, 0.655, 6.287], ["Rh", 5.335, 7.639, 6.557], ["Rh", 8.042, 7.632, 6.71], ["Rh", 2.628, 10.05, 7.298], ["Rh", 1.218, 3.082, 7.315], ["Rh", 4.062, 3.163, 7.324], ["Rh", 5.39, 10.02, 7.436], ["Rh", 8.039, 10.102, 7.63], ["Rh", 2.507, 7.461, 7.732], ["Rh", 6.681, 4.313, 7.757], ["Rh", 4.571, 5.74, 7.982], ["Rh", 6.921, 1.957, 8.445], ["Rh", 1.057, 0.673, 8.573], ["Rh", 2.351, 4.95, 8.762], ["O", 2.987, 0.058, 8.766], ["Rh", 8.217, 6.378, 8.881], ["Rh", 6.042, 7.936, 9.043], ["Rh", 4.662, 1.09, 9.155], ["Rh", 3.75, 9.316, 9.375], ["Rh", 9.611, 10.926, 9.497], ["Rh", 2.479, 2.542, 9.692], ["Rh", 8.261, 3.891, 9.806], ["Rh", 6.031, 5.383, 10.025], ["Rh", 3.766, 6.867, 10.145], ["Rh", 9.559, 8.304, 10.182], ["Rh", 7.401, 9.819, 10.374], ["Rh", 5.124, 11.292, 10.672], ["Rh", 5.95, 2.844, 10.807], ["Rh", 8.189, 1.444, 10.814], ["Rh", 3.795, 4.35, 11.014], ["Rh", 1.52, 5.804, 11.141], ["Rh", 7.371, 7.312, 11.286], ["Rh", 5.158, 8.751, 11.491], ["Rh", 2.874, 10.256, 11.668], ["Rh", 5.989, 0.355, 11.788], ["Rh", 3.784, 1.824, 11.918], ["Rh", 1.538, 3.296, 12.078], ["Rh", 7.362, 4.765, 12.216], ["Rh", 5.13, 6.244, 12.372], ["Rh", 2.868, 7.707, 12.507], ["Rh", 8.705, 9.189, 12.63], ["Rh", 6.478, 10.678, 12.816], ["Rh", 1.533, 0.763, 12.969], ["Rh", 7.344, 2.247, 13.142], ["Rh", 5.118, 3.714, 13.244], ["Rh", 2.881, 5.19, 13.405], ["Rh", 8.702, 6.66, 13.551], ["Rh", 6.479, 8.138, 13.719], ["Rh", 4.225, 9.614, 13.863], ["Rh", 10.036, 11.1, 14.008], ["Rh", 5.113, 1.184, 14.173], ["Rh", 2.876, 2.654, 14.306], ["Rh", 8.704, 4.135, 14.46], ["Rh", 6.462, 5.607, 14.601], ["Rh", 4.214, 7.094, 14.746], ["Rh", 10.031, 8.563, 14.889], ["Rh", 7.813, 10.042, 15.058], ["Rh", 2.88, 0.114, 15.193], ["Rh", 0.624, 1.609, 15.362], ["Rh", 6.455, 3.086, 15.518], ["Rh", 4.223, 4.56, 15.648], ["Rh", 1.984, 6.032, 15.788], ["Rh", 7.81, 7.509, 15.958], ["Rh", 5.57, 8.983, 16.095], ["Rh", 3.318, 10.465, 16.229], ["Rh", 6.46, 0.548, 16.409], ["Rh", 4.22, 2.025, 16.551], ["Rh", 1.982, 3.5, 16.687], ["Rh", 7.807, 4.979, 16.85], ["Rh", 5.564, 6.456, 16.994]], "upper_crystal": {"fills_the_heights_above_A": 17.069, "vectors_A": [[8.0623, 0.0, 0.0], [2.6874, 11.4019, 0.0], [-2.2395, 1.478, 0.1493]], "atoms_A": [["Rh", 5.564, 6.456, 16.994]]}}, "run_times": ["relaxations of the guest in the boundary's holes, on the learned potential PET-MAD (224 atoms): 872 s on 32 vCPUs (AMD EPYC).", "r²SCAN relaxation of the boundary with its guest, in our DFT code (224 atoms): 335 s on 32 vCPUs (Intel Xeon).", "r²SCAN single points of the grains' perfect crystals, in our DFT code (1 atoms): 13 s on 16 vCPUs (AMD EPYC 9755).", "r²SCAN relaxation of the clean boundary, in our DFT code (222 atoms): 232 s on 32 vCPUs (Intel Xeon).", "relaxations of the guest in the perfect crystal's holes, on the learned potential PET-MAD (145 atoms): 76 s on 32 vCPUs (AMD EPYC).", "r²SCAN relaxation of the guest in the perfect crystal, in our DFT code, 3 runs (144 to 145 atoms): 12 to 27 s each on one H200.", "r²SCAN single point of the perfect supercell, in our DFT code, 2 runs (144 atoms): 12 to 71 s each on one H200.", "r²SCAN single point of the guest in the perfect crystal, in our DFT code (145 atoms): 108 s on one H200.", "PBEsol relaxation of the bulk, in our DFT code (1 atoms): 6 s on 16 vCPUs (AMD EPYC).", "PBEsol single point of the guest in the perfect crystal, in our DFT code (145 atoms): 65 s on one H200.", "PBEsol single point of the perfect supercell, in our DFT code (144 atoms): 40 s on one H200.", "RPBE relaxation of the bulk, in our DFT code (1 atoms): 6 s on 16 vCPUs (AMD EPYC).", "RPBE single point of the guest in the perfect crystal, in our DFT code (145 atoms): 72 s on one H200.", "RPBE single point of the perfect supercell, in our DFT code (144 atoms): 49 s on one H200.", "r²SCAN single point of the bicrystal with its guests, in our DFT code (224 atoms): 123 s on one H100.", "r²SCAN single points of the grains' perfect crystals, in our DFT code (1 atoms): 19 s on one H100.", "PBEsol single point of the bicrystal with its guests, in our DFT code (224 atoms): 50 s on one H100.", "PBEsol single points of the grains' perfect crystals, in our DFT code (1 atoms): 16 s on one H100.", "RPBE single point of the bicrystal with its guests, in our DFT code (224 atoms): 53 s on one H100.", "RPBE single points of the grains' perfect crystals, in our DFT code (1 atoms): 16 s on one H100.", "r²SCAN single point of the bicrystal, in our DFT code (222 atoms): 110 s on one H100.", "PBEsol single point of the bicrystal, in our DFT code (222 atoms): 60 s on one H100.", "RPBE single point of the bicrystal, in our DFT code (222 atoms): 52 s on one H100.", "r²SCAN transmission in our DFT code, 2 runs (312 to 313 atoms): 294 to 317 s each on one H100.", "PBEsol transmission in our DFT code, 2 runs (312 to 313 atoms): 248 to 257 s each on one H100.", "LAK transmission in our DFT code, 2 runs (312 to 313 atoms): 320 to 326 s each on one H100.", "r²SCAN relaxation of the boundary with its guests taken out again, in our DFT code (222 atoms): 19 s on one H100."]}